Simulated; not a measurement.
{"formula": "TlAsSe2", "space_group": "P2_1/c", "property": "the band gap in LAK, TASK, mTASK or HLE17, semilocal stand-ins for a hybrid", "method": {"name": "a meta-GGA made for gaps, starting from the crystal as relaxed in r²SCAN+rVV10", "program": "VASP 6.6.1", "settings": {"functional": "HLE17"}, "run_in": "HLE17", "in_general": "Each meta-GGA is self-consistent on the ground state's structure and magnetic order, without spin–orbit coupling. Against measured gaps, our mean signed errors for s–p semiconductors and for insulators over 4.5 eV were: TASK +0.1 and −0.5 eV, mTASK +0.4 and +0.5, LAK −0.2 and −2.4, HLE17 −0.3 and −1.7, and r²SCAN −0.6 and −2.5. All were low for oxides with empty d shells, and TASK averaged −0.7 in oxides and fluorides. VASP gives the levels, and our own scripts find the band edges. Any check in GPAW calls Libxc through a wrapper of our own for LAK and HLE17, and makes some of its PAW files afresh.", "caveats": ["HLE17's authors scaled its exchange and correlation empirically, partly to match semiconductors' measured band gaps, and this crystal may have been among those used."]}, "structure": {"cell": {"a": 6.258, "b": 23.682, "c": 12.416, "beta": 107.32}, "sites": [["Tl", "4e", 0.0546, 0.1796, 0.2783], ["Tl", "4e", 0.1395, 0.5655, 0.6044], ["Tl", "4e", 0.1523, 0.0771, 0.6179], ["Tl", "4e", 0.3253, 0.172, 0.9959], ["As", "4e", 0.2198, 0.708, 0.0045], ["As", "4e", 0.3701, 0.6871, 0.7456], ["As", "4e", 0.4038, 0.5538, 0.3561], ["As", "4e", 0.4217, 0.0559, 0.3955], ["Se", "4e", -0.0013, 0.6866, 0.7598], ["Se", "4e", 0.1511, 0.6946, 0.478], ["Se", "4e", 0.2209, 0.0631, 0.1636], ["Se", "4e", 0.2255, 0.5638, 0.1488], ["Se", "4e", 0.3423, 0.044, 0.8705], ["Se", "4e", 0.3464, 0.5432, 0.8877], ["Se", "4e", 0.4344, 0.1929, 0.5485], ["Se", "4e", 0.4402, 0.7145, 0.2153]], "relaxed_in": "r²SCAN+rVV10", "starting_structure": "a measured one from the Crystallography Open Database"}, "values": {"band_gap_in_HLE17_in_eV": 1.33, "excess_of_the_least_direct_gap_over_the_band_gap_in_HLE17_in_eV": 0}, "notes_on_the_results": {"notes": ["Band gap in HLE17, by VASP, on the structure that r²SCAN+rVV10 gave: 1.33 eV, direct, at a point near k = (0.5, 0.23, 0). Here k is in the reciprocal axes of the conventional cell.", "Band gap in r²SCAN+rVV10 itself, by our DFT code in the ground state: 1.16 eV, direct, at a point near k = (0.5, 0.23, 0)."]}, "run_times": {"this_calculation": ["VASP, HLE17 ground state and band-edge search (64 atoms, 8 k-points): 2.1 h on 60 vCPUs (AMD EPYC)."]}}